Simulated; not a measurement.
{"formula": "NbTe4", "space_group": "P4/mcc", "property": "electron–phonon coupling and superconductivity", "method": {"name": "An attempt at harmonic phonons and their coupling to the electrons by linear response in PBEsol, with spin–orbit coupling, and then at the isotropic Eliashberg equations, with an assumed μ* of 0.13, the conventional value (arXiv:cond-mat/9604124), which we take at the phonons' root mean square energy", "program": "dft"}, "notes": ["The second relaxation and the linear response have no dispersion forces.", "The second relaxation has no spin–orbit coupling.", "It's in PBEsol since the DFT code's linear response in r²SCAN doesn't take spin–orbit coupling.", "The remaining notes are on the crystal's structure and ground state.", "A real form can lie above another if it is made at high pressure or temperature. DFT can also misrank two forms, as r²SCAN puts rutile above anatase, and hcp Co above bcc."], "caution": "Some of these results are doubtful; see the notes after them.", "values": {"electron_phonon_coupling_lambda": null, "superconducting_temperature_K": null}, "structure": {"cell": {"a": 6.54, "c": 6.884}, "sites": [["Nb", "2a", 0, 0, 0.25], ["Te", "8m", 0.1424, 0.3258, 0]], "relaxed_in": "r²SCAN+rVV10", "starting_structure": "a calculated one from the Materials Project"}, "ground_state": {"method": "r²SCAN+rVV10", "program": "dft", "energy_above_hull_meV_per_atom": 18, "magnetic_order": "none"}, "notes_on_the_results": {"notes": ["No value is given. Its phonons are real at the calculated wavevectors but come out imaginary between them, as they do in a crystal that is nearly unstable, or on a mesh that is too coarse. There were 3 runs, in which the phonons' mesh, the k-points and the Fermi surface's mesh stood for supercells of the following widths. At 11, 34 and 91 Å, some phonons came out imaginary between the calculated wavevectors, and λ was 1.90. At 14, 27 and 108 Å, a calculated phonon was imaginary, at 0.8i meV. At 14, 41 and 108 Å, some phonons came out imaginary between the calculated wavevectors, and λ was 1.72. No larger mesh was tried, by our limits on a calculation's memory and time.", "λ isn't converged: on half as many points along each axis of the mesh for the Fermi surface, it differs by 43%. The run's numbers follow all the same. They may be far off.", "The DFT code relaxed the crystal again in PBEsol, where its volume is 3.1% smaller. Linear response gave its harmonic phonons and their coupling to the electrons, with spin–orbit coupling, on a mesh that stands for a supercell 14 Å wide. The electrons' smearing of 0.4 eV, with which the phonons were calculated, can hide a weak charge-density wave. For the sums over the Fermi surface, the phonons and their coupling were interpolated onto a much denser mesh.", "Coupling: λ = 1.72, with 0.38 states per eV per atom at PBEsol's Fermi level. The density of states is averaged over much less than 0.1 eV, and a mean over that range differs from it. The phonons that couple have a logarithmic mean of 5.2 meV and a root mean square of 8.3 meV, so λ⟨ω²⟩ = 118 meV². That product goes inversely as the mass of the atoms that move, so it weighs light atoms most, and compares the strength of scattering only between crystals of like masses. The highest phonon is 28.5 meV.", "Phonons under 4.3 meV give half of λ. By wavevector, the 25% of the zone that couples most strongly gives half. The three lowest of the 30 branches give 74%. By the atoms that move, Nb gives 0.60 and Te gives 1.11.", "Transition: the isotropic Eliashberg equations give 7.7 K with an assumed repulsion of μ* = 0.13 at the phonons' root mean square energy, 8.6 K with 0.10 and 6.8 K with 0.16. McMillan's formula gives 7.2 K, and Allen and Dynes's 8.4 K.", "The anisotropic equations, which let the gap vary over the Fermi surface as it can in a clean crystal, and follow the density of states away from the Fermi level, give 9.8 K. At a quarter of that temperature, the middle 90% of the states at the Fermi level have gaps of 0.29 to 2.53 meV, a spread of 145% of their mean.", "The coupling makes the electrons 1 + λ = 2.72 times as heavy, and with that their heat capacity over the temperature is γ = 12.24 mJ/(mol K²) per formula unit. The bands alone give a plasma energy of E = 2.1 eV and a Fermi speed of v = 0.35 × 10⁶ m/s, in the mean over directions. Without defects, the London penetration depth is then ħc√(1 + λ)/E = 156 nm. Mitrović's fit gives a superconducting gap of Δ = 1.49 meV for the isotropic transition, and so a coherence length of ħv/(πΔ(1 + λ)) = 18.3 nm.", "With an eighth of the points on the mesh for the Fermi surface, λ comes out 43% lower, and the transition 4.3 K lower. That is usually mostly the coarser mesh's own error, and no error bar. The full mesh's density of states is within 3% of the converged one. These numbers are from the run at 14, 41 and 108 Å. At q = (0, 0, 0.5) and q = (0.5, 0.5, 0.5) in the reciprocal axes of the cell that is given, where a distortion would double the primitive cell, the phonons are merely interpolated, so an instability there could be missed. The usual correction of the interpolated phonons, from the Fermi surface's mesh, couldn't be had, so they are interpolated plainly, which can put λ a fifth or more off.", "Its λ is over 1.3, and one so large is often overstated. In our test, three compounds with one got about two to three times the λ that measurements give.", "The remaining notes are on the crystal's structure and ground state.", "The crystal lies 18 meV per atom above another structure of this formula, one from the Materials Project in space group P4/ncc."], "on_the_method": {"known_error": "In our tests on 11 heavy superconductors it gave 0.4 to 3.4 times the measured transition temperatures, and typically 0.8 times. Those runs had passed the checks that this one failed."}}, "run_times": {"this_property": ["PBEsol single point, 2 runs (10 atoms): 6 s (36 k-points) and 19 s (320 k-points) on 4 vCPUs (AMD EPYC).", "PBEsol relaxation (10 atoms, 128 k-points, 6 steps): 26 s on 4 vCPUs (AMD EPYC).", "PBEsol+SOC DFPT electron–phonon coupling with its ground state, Boltzmann resistivity and Eliashberg equations, 2 runs (10 atoms): 2.4 h (108 k-points, 4-point q-mesh, 2,048-point fine k- and q-mesh) and 7.7 h (216 k-points, 8-point q-mesh, 4,096-point fine k- and q-mesh) on 60 vCPUs (Intel Xeon).", "PBEsol+SOC DFPT electron–phonon coupling with its ground state, Boltzmann resistivity and Eliashberg equations, stopped early after an imaginary phonon (10 atoms, 64 k-points, 8-point q-mesh): 2.1 h on 60 vCPUs (Intel Xeon).", "Together these used 735 vCPU-hours."]}}